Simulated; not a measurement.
{"formula": "Ca4Ag3Au", "space_group": "P4/mmm", "property": "Mössbauer parameters", "of": {"nucleus": "197Au"}, "method": {"name": "r²SCAN", "program": "dft", "known_error": "In our tests on ten salts, and no alloy, its splittings missed the measured ones by 0.4 mm/s on average, and by as much where they were small."}, "notes": ["The parameters are for atoms at rest. They are calculated with harder PAW data than usual. Velocities are for the γ ray of 77.3 keV. The splitting has the sign of eQVzz, for the ground level's tabulated quadrupole moment Q of +547 mb (Stone, IAEA, INDC(NDS)-0833, 2021).", "Spin–orbit coupling is left out, which can move the gradients at and beside Au. In our tests it moved some heavy elements' by next to nothing, and Bi's in Bi₂Se₃ by over half.", "The line was fitted to shifts from −1.47 to +2.45 mm/s, so one outside that range may be further off."], "caution": "The crystal's structure or ground state is in some doubt; see the notes after the results.", "structure": {"cell": {"a": 3.674, "c": 14.585}, "sites": [["Ca", "2g", 0, 0, 0.1264], ["Ca", "2g", 0, 0, 0.3807], ["Ag", "1c", 0.5, 0.5, 0], ["Ag", "2h", 0.5, 0.5, 0.2515], ["Au", "1d", 0.5, 0.5, 0.5]], "relaxed_in": "r²SCAN", "starting_structure": "a calculated one from the Alexandria database"}, "values": {"sites": {"Au": {"isomer_shift_mm_per_s": null}}}, "ground_state": {"method": "r²SCAN", "program": "dft", "energy_above_hull_meV_per_atom": 32, "magnetic_order": "none"}, "notes_on_the_results": {"notes": ["At Au the isomer shift comes out as +6.53 mm/s.", "At Au the calculation gives a quadrupole splitting of −0.01 mm/s, from Vzz = −0.056 along c and η = 0 (a coarser mesh of k-points changes it by 0.03 mm/s), with Vzz in 10²¹ V/m². The mesh changes the quadrupole splitting by more than its size, so it isn't given as a value.", "By Löwdin's projections, Au's d orbitals hold 9.70 electrons, and dxy + dx²−y² − (dxz + dyz)/2 − dz² is 0.00, with z along the axis of Vzz. These counts move charge from anions to cations, so they compare only between sites with like neighbours, and to about 0.03 electron. A positive imbalance makes Vzz more positive, but uneven p orbitals, which aren't counted, often outweigh it.", "The isomer shift is against a source in Pt, from the density at the nucleus by a straight line that is fitted to the measured shifts of 12 sites. It misses those by nearly a fifth of their range, so the shift isn't given as a value.", "The remaining notes are on the crystal's structure and ground state.", "Another structure of this formula, one from OQMD in space group Pmm2, lies 30 meV per atom below the crystal."]}, "run_times": {"this_property": ["r²SCAN single point with electric field gradients (8 atoms, 1,936 k-points, 800 eV cutoff): 53 s on 16 vCPUs (Intel Xeon).", "r²SCAN single point with electric field gradients (8 atoms, 864 k-points, 800 eV cutoff): 79 s on 4 vCPUs (Intel Xeon).", "r²SCAN single point (8 atoms, 484 k-points): 32 s on 4 vCPUs (Intel Xeon).", "Together these used 22 vCPU-minutes."]}}